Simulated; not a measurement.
{"formula": "Ca2AgUS5", "space_group": "Cmc2_1", "property": "effective masses", "method": {"name": "r²SCAN without spin–orbit coupling or phonons, as the bare bands' conductivity masses, averaged over each edge's carriers at 300 K", "program": "The DFT code and BoltzTraP2 26.3.1"}, "notes": ["A carrier's mass is the harmonic mean over directions.", "The distance to the next band is the least at one k-point, among the states within 0.1 eV of the edge.", "The moments are held in their order, which a real crystal may have lost at 300 K. Another order, even of nearly the same energy, can halve or double a heavy mass.", "Values are capped at 50 mₑ. A heavier mass is only rough, and the interpolation's noise can make it far too light.", "In reality an actinide's 5f bands are much changed by spin–orbit coupling and by correlation, which are left out, so the figures for any edge that is made of them are only a rough guide.", "The remaining notes are on the crystal's structure and ground state.", "A partly filled 5f shell has several states in r²SCAN, and a calculation can end in one that is up to 0.1 eV per atom above the lowest, with another gap and another ranking of the magnetic orders.", "The ground state's moments on uranium are the spins alone, without the orbital moments that spin–orbit coupling brings. The real moments on uranium, and their order, may be quite different, or they may vanish.", "r²SCAN puts the filled 5f levels of uranium too high and the empty ones too low, so the real gap may be much wider than r²SCAN's.", "With spin–orbit coupling a gap in r²SCAN is usually too narrow, so it needn't be nearer the real one than the gap without.", "r²SCAN can choose the wrong magnetic order, or give one to a crystal that really has none."], "caution": "Some of these results are doubtful; see the notes after them.", "structure": {"cell": {"a": 4.016, "b": 16.84, "c": 12.711}, "sites": [["Ag", "4a", 0, 0.0773, 0], ["Ca", "4a", 0, 0.3936, 0.1209], ["Ca", "4a", 0, 0.4266, 0.7915], ["U", "4a", 0, 0.267, 0.4119], ["S", "4a", 0, 0.004, 0.1701], ["S", "4a", 0, 0.1143, 0.4454], ["S", "4a", 0, 0.2283, 0.0478], ["S", "4a", 0, 0.2515, 0.7762], ["S", "4a", 0, 0.4152, 0.3734]], "relaxed_in": "r²SCAN", "starting_structure": "a calculated one from the Alexandria database"}, "values": {"electron_mass_mₑ": 14, "electron_masses_by_direction_mₑ": {"along c": 7.3, "along a": 13, "along b": "over 50"}, "electron_density_of_states_mass_mₑ": 9.1, "effective_density_of_conduction_states_at_300_K_per_cm3": 6.9e+20, "distance_to_the_next_conduction_band_of_its_spin_eV": 0.0, "hole_mass_mₑ": 3.5, "hole_masses_by_direction_mₑ": {"along c": 1.6, "along a": 4.9, "along b": "over 50"}, "hole_density_of_states_mass_mₑ": 5.6, "effective_density_of_valence_states_at_300_K_per_cm3": 3.3e+20, "distance_to_the_next_valence_band_of_its_spin_eV": 0.06}, "ground_state": {"method": "r²SCAN", "program": "dft", "energy_above_hull_meV_per_atom": 56, "magnetic_order": "antiferromagnetic"}, "notes_on_the_results": {"notes": ["Electrons: 7.27 mₑ along c, 13.0 along a and 160 along b, with a harmonic mean of 13.6. Their density-of-states mass, with all bands and valleys, is 9.13 mₑ. At the edge's own wavevector, the next band of its spin lies 0.13 eV higher. Among the states within 0.1 eV of the edge, that vertical distance falls to zero.", "Holes: 1.56 mₑ along c, 4.86 along a and 180 along b, with a harmonic mean of 3.52. Their density-of-states mass, with all bands and valleys, is 5.59 mₑ. At the edge's own wavevector, the next band of its spin lies 0.17 eV lower. Among the states within 0.1 eV of the edge, that vertical distance falls to about 0.06 eV.", "The gap of these bands, 0.88 eV, is well under HSE06's, 1.78, so their edges may be other states than the real ones, or have other shapes.", "The magnetic cell is twice as large as the crystal's primitive cell. That folds the bands, so the next band can be the same one, brought from another wavevector.", "The remaining notes are on the crystal's structure and ground state.", "Started from a learned potential's guess instead, DFT relaxes the crystal into another form, with space group Cmc2_1 and 25.72 Å³ per atom, which is 12 meV per atom lower, and which the energy above the hull doesn't count.", "The ground state's band edges weren't searched for again with spin–orbit coupling, so its gap with that may be too wide."], "on_the_method": {"known_error": "We have no test on magnets or on bands as narrow as its electrons' and holes', whose masses depend strongly on the functional, and whose real carriers often hop as small polarons."}}, "run_times": {"this_property": ["r²SCAN single point with band energies, 10 runs (36 atoms, 72 k-points, spin-polarised): from 92 s (bands at 1 k-point) to 13 min (bands at 160 k-points) on 16 vCPUs (Intel Xeon), summing to 80 min.", "BoltzTraP2, band interpolation and Boltzmann transport (36 atoms, 28 bands, 424 irreducible k-points): 27 s on 4 vCPUs (AMD EPYC).", "Together these used 21 vCPU-hours."]}}